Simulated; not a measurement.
{"formula": "RbCdPuTe3", "space_group": "Cmcm", "property": "electric field gradients and quadrupole couplings", "method": {"name": "r²SCAN+rVV10", "program": "dft", "known_error": "In our tests on 74 crystals, none a known magnet or with a U, 83 quadrupole couplings lay typically 10% from the measured ones, but small ones can be far off, and in four salts with nearly degenerate d orbitals Fe's Mössbauer splittings were mostly 1.6 to 3 times too large."}, "notes": ["The gradients are for atoms at rest. Vzz is the tensor's principal value of largest size. A coupling is the size of eQVzz/h, for the isotope's tabulated quadrupole moment Q (Stone, IAEA, INDC(NDS)-0833, 2021). A site's number counts its element's sites in the structure's order.", "Spin–orbit coupling is left out, which can move the gradients at and beside Pu and Te. In our tests it moved some heavy elements' by next to nothing, and Bi's in Bi₂Se₃ by over half.", "The gradients are those of the magnetic state, whose order, uneven filling of the orbitals or slight distortion can give a site a gradient or an asymmetry that the structure's symmetry forbids. Where it makes a site's atoms differ, the largest is given. An NQR line leaves out the hyperfine field of that order, which would split it.", "The remaining notes are on the crystal's structure and ground state.", "A partly filled 5f shell has several states in r²SCAN, and a calculation can end in one that is up to 0.1 eV per atom above the lowest, with another gap and another ranking of the magnetic orders.", "r²SCAN+rVV10 can choose the wrong magnetic order, or give one to a crystal that really has none."], "caution": "The crystal's structure or ground state is in some doubt; see the notes after the results.", "values": {"sites": {"Rb": {"Vzz_1e21_V_per_m2": -0.4, "asymmetry": 0.76, "Vzz_axis": "along c", "isotope": "87Rb", "quadrupole_coupling_size_MHz": 1.29, "highest_NQR_line_MHz": 0.706}, "Cd": {"Vzz_1e21_V_per_m2": -5.41, "asymmetry": 0.39}, "Pu": {"Vzz_1e21_V_per_m2": null}, "Te1": {"Vzz_1e21_V_per_m2": -18.8, "asymmetry": 0.78}, "Te2": {"Vzz_1e21_V_per_m2": 24.3, "asymmetry": 0.05}}}, "structure": {"cell": {"a": 4.555, "b": 15.963, "c": 11.9}, "sites": [["Rb", "4c", 0, 0.249, 0.25], ["Cd", "4c", 0, 0.5383, 0.25], ["Pu", "4a", 0, 0, 0], ["Te", "4c", 0, 0.928, 0.25], ["Te", "8f", 0, 0.3681, 0.5517]], "relaxed_in": "r²SCAN+rVV10", "starting_structure": "a calculated one from the Alexandria database"}, "ground_state": {"method": "r²SCAN+rVV10", "program": "dft", "energy_above_hull_meV_per_atom": 0, "magnetic_order": "ferromagnetic", "kind_of_order_is_decided_in_this_method": false}, "notes_on_the_results": {"notes": ["In 10²¹ V/m², Vzz comes out as +14.5 (asymmetry 0.47) at Pu. That isn't given as a value, since the f shell may be partly filled, and this calculation can't be relied on for which of its orbitals are filled.", "The remaining notes are on the crystal's structure and ground state.", "The ground state's moments on plutonium are the spins alone, without the orbital moments that spin–orbit coupling brings. The real moments on plutonium, and their order, may be quite different, or they may vanish.", "The magnetic order is undecided, since the lowest states are too close to rank with confidence.", "The gap depends on the order: in r²SCAN+rVV10 and on the same k-points, another state, with opposed spins and no net moment, has a gap that is 0.08 eV wider.", "In r²SCAN+rVV10, a gap as narrow as this crystal's is often half the real one, or less."]}, "run_times": {"this_property": ["r²SCAN+rVV10 single point with electric field gradients (12 atoms, 96 k-points, spin-polarised): 34 s on 16 vCPUs (AMD EPYC)."]}}